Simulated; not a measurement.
{"title": "H₂O breaking the Si–N back bond of (*N)(*O)₂SiF, on amorphous Si₂N₂O with 1.7 NH₂, 3.4 OH and 3.4 NH per nm², at site 2", "sort": "cleavage of a back bond", "process": "chemical etching, by neutral molecules or atoms in a vacuum, with no ions, light or solvent", "equation": "(*N)(*O)₂SiF + H₂O(g) → (*O)₂SiF(OH) + *NH", "notation": "A star marks an atom that is bound to the rest of the solid, a dot a dangling bond, and (g) one molecule or atom in the gas.", "surface": "amorphous Si₂N₂O with 1.7 NH₂, 3.4 OH and 3.4 NH per nm². On the reacting Si atom, F took the place of NH₂. The values are those of this slab's site 2 alone, and a glass's other sites can differ widely, even with the same formula.", "molecules": ["H₂O, water"], "series": [{"series": "A molecule breaks one of a surface atom's bonds (the proton's relay: none; the surface: amorphous Si₂N₂O with 1.7 NH₂, 3.4 OH and 3.4 NH per nm²; the site: 2; the bond: to *N (a back bond); the atom's end groups: F; the atom's bonds to the solid: 3)", "what_changes": "the etchant", "here": "H₂O"}, {"series": "A molecule breaks one of a surface atom's bonds (the etchant: H₂O; the proton's relay: none; the surface: amorphous Si₂N₂O with 1.7 NH₂, 3.4 OH and 3.4 NH per nm²; the site: 2; the atom's end groups: F; the atom's bonds to the solid: 3; the kind of bond: one to the solid)", "what_changes": "the bond", "here": "to *N (a back bond)"}, {"series": "A molecule breaks one of a surface atom's bonds (the etchant: H₂O; the proton's relay: none; the surface: amorphous Si₂N₂O with 1.7 NH₂, 3.4 OH and 3.4 NH per nm²; the site: 2; the bond: to *N (a back bond); the atom's bonds to the solid: 3)", "what_changes": "the atom's end groups", "here": "F"}, {"series": "A molecule breaks one of a surface atom's bonds (the etchant: H₂O; the proton's relay: none; the atom's end groups: F; the atom's bonds to the solid: 3; the kind of bond: one to the solid)", "what_changes": "the surface and its site, and where an atom has unlike bonds the one that breaks", "here": "amorphous Si₂N₂O with 1.7 NH₂, 3.4 OH and 3.4 NH per nm²; site 2; (*N)(*O)₂SiF; bond to *N (a back bond)"}, {"series": "A molecule breaks one of a surface atom's bonds (the etchant: H₂O; the proton's relay: none; the surface: amorphous Si₂N₂O with 1.7 NH₂, 3.4 OH and 3.4 NH per nm²; the site: 2; the atom's end groups at first: F; the kind of bond: one to the solid; the earlier steps' gas: HF)", "what_changes": "the number of earlier steps on that atom, and where an atom has unlike bonds the one that breaks", "here": "0, (*N)(*O)₂SiF, bond to *N (a back bond)"}], "method": {"slab": "The slab was cut from a glass that learned NEP potentials quenched from the melt, and that r²SCAN+rVV10 relaxed to zero stress. Its lower part is held, and the cut bonds there are capped with H. The learned PET-MAD-S 1.6 annealed both the glass and the slab's top, and r²SCAN+rVV10 then chose among several forms. For this record DFT relaxed all but the 43 held atoms of the slab's 113 (Si₃₅N₃₇H₂₂O₁₈F), in a periodic cell of 10.92 by 10.79 Å at 90° (1.18 nm²) that is 25 Å high. The cell's sides and the held atoms' places were set beforehand, with our DFT code, another plane-wave PAW code.", "dft": "Plane-wave PAW DFT in VASP 6.6.1, with a cutoff of 500 eV, the Γ point alone, Gaussian smearing of 0.01 eV and a dipole correction. Each gas is one molecule in a box, at the same cutoff. The PAW datasets are VASP's F_GW_new, H_GW, N_GW_new, O_GW_new and Si, whose projectors are applied in real space on slabs. Structures were converged on r²SCAN+rVV10's own forces, to 0.03 eV/Å unless a doubt says otherwise, by our optimiser, in which a learned potential only chooses the next point. Each energy is then a single point from a fresh start, with its total moment held at a whole number. Where a closed shell on a slab had orbitals that polarise easily, or a narrow gap, a start with opposed moments was tried too, and a triplet if that won, if the gap was narrow or, in r²SCAN+rVV10, if one atom had filled and empty levels close together. A molecule with a small gap was tried at other total moments. Other methods began from r²SCAN+rVV10's moments, and on a slab kept an open shell's total. The lowest state is given, and that search can miss a lower one. The values in HSE06-D3(BJ), rev-vdW-DF2 and RPBE are such single points on r²SCAN+rVV10's structures, and not those methods' own minima or saddles. RPBE has no dispersion term, so can put a state that dispersion binds, as it does a large adsorbed molecule, far too high. Short launches in RPBE start each run, seed its spins, and print the charges of r²SCAN+rVV10's orbitals, which they then hold still. Their energies and forces, of which VASP can warn, aren't used. HSE06's exact exchange is on VASP's coarser grid (PRECFOCK = Fast), which by an estimate puts about 1% of such cases off by 0.02 to 0.05 eV, or over 10% of a small value.", "search": "Paths were searched with the potential PET-MAD (PET-MAD-S 1.6, learned from r²SCAN without spin), with D3(BJ) added. From 1 choice of reacting atoms it relaxed 178 poses with the bonds half made, tried to climb from 8 of them to saddles, and drove the bonds from 42 other starts, and found 15 paths, repeats included. 3 of the lowest paths were then tried in DFT. Each saddle has a negative curvature in DFT, and was followed down on both sides. A lower path, or another reaction altogether, may exist. Any barrier between the gas and the path's start wasn't searched for in DFT. Beside those counts, a second search from 23 new starts, with another learned potential, offered DFT one further path. The lowest product was also sought by a second search, from new starts. DFT also relaxed an adsorbed form that an earlier search had met on this surface, for this step or another. That gave the adsorbed complex. ", "zero_point_terms": "They are harmonic, from the vibrations of 10 atoms at and around the reacting bonds, with all the others held. DFT's are from central differences of 0.03 Å, which soften the turning of an X–H, so that a free H₂'s or HF's reads up to about 200i cm⁻¹. "}, "known_errors": ["Where 17 saddles from the same search were set against experiments, mostly for small molecules on silicon and metals, r²SCAN+rVV10's energy from the gas was off by 0.38 eV on average (70% of their mean size), and too low in 16. Against seven measured activation energies of eliminations from silanes, halodisilanes and germanes in the gas, r²SCAN+rVV10 with zero-point terms was off by 0.18 eV on average (8%), and missed our mark on the changes between like reactions (0.28 eV off, or about 100% of their mean size). On those molecules ωB97M-V (7%) and CCSD(T) (5%) met our marks. The highest step of one atom's removal didn't predict the measured activation energies of eight whole etches of Si and SiO₂, and missed our mark. Three of those, all by halogens or their atoms, had a stage for which no path to a stable product was found, and the other five were off by 0.8 eV on average (about 80%). These checks, and any counts of repeated searches, are from calculations in our DFT code, another code. The quickest 26 of 28 steps that were searched afresh in both codes had the same sort of outcome, though in one a search found only a part of the path. Their r²SCAN+rVV10 barriers and other energies differed by a mean 0.018 eV (under 2%), and by at most 0.05 eV but for two reaction energies (0.13 and 0.28 eV), whose searches probably found different products. The other 2 weren't compared.", "In a random 44 steps with a whole barrier, a harder search from another seed moved that by a mean 0.04 eV (3%), and lowered no highest saddle by over 0.05 eV, but in two it found only a barrier 0.3 or 0.5 eV (5 or 48%) higher. Of eight with a partial or stray path, it lowered one by 1.05 eV (75% of those barriers' mean). Of 11 with no barrier, it gave a saddle in one. ", "Energies are electronic ones, extrapolated to no smearing, with no zero-point, thermal or entropy terms and no spin–orbit coupling. They hold for this slab and coverage, and the slab's size wasn't varied for this case."], "doubts": ["This is one patch of 1.2 nm² of one glass, whose sites differ from each other and from other patches'. Its top has tetrahedra that share an edge, which may be unusually reactive."], "reacting_bonds": {"mechanism_searched": "The reacting Si atom gains OH, and the N atom from which it parts gains H.", "site_and_mechanism": "directly", "bonds_to_form": ["Si84–O114", "N77–H115"], "bonds_to_break": ["O114–H115", "Si84–N77"]}, "outcome": "One saddle was found on the path. Its path passes a lower adduct in which the bond stays as a dative one (intermediate 1, 0.17 eV below the product in r²SCAN+rVV10), and like steps that are written as additions stop at that adduct. ", "values": [{"quantity": "barrier", "definition": "The energy of the saddle less that of the adsorbed complex. The path itself starts 0.32 eV above the latter, and no barrier between those two was calculated.", "eV": {"r²SCAN+rVV10": 1.45, "HSE06-D3(BJ)": 1.56, "rev-vdW-DF2": 1.43, "RPBE": 1.63}, "agreement": "The slab's 3 methods with dispersion span 0.13 eV, or 9% of r²SCAN+rVV10's value.", "zero_point_term_to_add_eV": {"r²SCAN+rVV10": -0.11}}, {"quantity": "saddle's energy from the gas", "definition": "The energy of the saddle less that of the reactants apart. It's negative where the saddle lies below the gas's level.", "eV": {"r²SCAN+rVV10": 0.61, "HSE06-D3(BJ)": 0.74, "rev-vdW-DF2": 0.63, "RPBE": 1.19}, "agreement": "The slab's 3 methods with dispersion agree on the sign, and span 0.13 eV, or 21% of r²SCAN+rVV10's value. RPBE, without dispersion, has the same sign as r²SCAN+rVV10.", "zero_point_term_to_add_eV": {"r²SCAN+rVV10": 0.0}}, {"quantity": "reverse barrier", "definition": "The energy of the saddle less that of intermediate 1.", "eV": {"r²SCAN+rVV10": 1.11, "HSE06-D3(BJ)": 1.11, "rev-vdW-DF2": 1.05, "RPBE": 1.11}, "agreement": "The slab's 3 methods with dispersion span 0.06 eV, or 5% of r²SCAN+rVV10's value.", "zero_point_term_to_add_eV": {"r²SCAN+rVV10": -0.12}}, {"quantity": "adsorption energy", "definition": "The energy of the adsorbed complex less that of the reactants apart. It's negative where the gas binds, before it reacts. Only places near the reacting sites were searched.", "eV": {"r²SCAN+rVV10": -0.84, "HSE06-D3(BJ)": -0.82, "rev-vdW-DF2": -0.8, "RPBE": -0.44}, "agreement": "The slab's 3 methods with dispersion agree on the sign, and span 0.04 eV, or 5% of r²SCAN+rVV10's value. RPBE, without dispersion, has the same sign as r²SCAN+rVV10.", "zero_point_term_to_add_eV": {"r²SCAN+rVV10": 0.11}}, {"quantity": "reaction energy", "definition": "The energy of the path's end less that of the reactants apart. It's negative where the step releases energy. The product is the minimum in which this path ends, and may not be the lowest.", "eV": {"r²SCAN+rVV10": -0.34, "HSE06-D3(BJ)": -0.23, "rev-vdW-DF2": -0.13, "RPBE": 0.41}, "agreement": "The slab's 3 methods with dispersion agree on the sign, and span 0.21 eV, or 62% of r²SCAN+rVV10's value. RPBE, without dispersion, has the opposite sign to r²SCAN+rVV10.", "zero_point_term_to_add_eV": {"r²SCAN+rVV10": 0.11}}], "rate_constants": {"about": "log₁₀ of rates in s⁻¹ over one saddle at one site, by harmonic transition-state theory. Each takes its method's energies, and r²SCAN+rVV10's quantum vibrations of the atoms that the zero-point terms cover, with those under 50 cm⁻¹ raised to that. The spread is that of the methods with dispersion. It isn't the whole error, since tunnelling, other paths, anharmonic motion and the other atoms' entropy are left out. None is given where a barrier is too low for the theory, or from a molecule that the method binds by under 3kT. They haven't been checked against measurements, and aren't rates of growth or etching.", "tables": [{"of": "From the gas over the saddle. It's for a free site and an ideal gas at 1 Torr, and holds while adsorbed molecules mostly desorb again. None is given where they would mostly fill the site.", "rates": [{"celsius": 250, "log10_per_second": {"r²SCAN+rVV10": -3.8, "HSE06-D3(BJ)": -5.1, "rev-vdW-DF2": -4.0, "RPBE": -9.4}, "spread_in_decades": 1.3}, {"celsius": 600, "log10_per_second": {"r²SCAN+rVV10": -1.4, "HSE06-D3(BJ)": -2.2, "rev-vdW-DF2": -1.6, "RPBE": -4.8}, "spread_in_decades": 0.8}]}, {"of": "From the adsorbed complex over the saddle. The molecule can desorb instead, so this doesn't rank gases by how readily they react.", "rates": [{"celsius": 25, "log10_per_second": {"r²SCAN+rVV10": -10.2, "HSE06-D3(BJ)": -12.0, "rev-vdW-DF2": -9.9, "RPBE": -13.2}, "spread_in_decades": 2.1}, {"celsius": 250, "log10_per_second": {"r²SCAN+rVV10": -0.5, "HSE06-D3(BJ)": -1.5, "rev-vdW-DF2": -0.3, "RPBE": -2.2}, "spread_in_decades": 1.2}, {"celsius": 600, "log10_per_second": {"r²SCAN+rVV10": 4.7, "HSE06-D3(BJ)": 4.1, "rev-vdW-DF2": 4.8, "RPBE": 3.7}, "spread_in_decades": 0.7}]}, {"of": "Backwards from intermediate 1 over the saddle.", "rates": [{"celsius": 25, "log10_per_second": {"r²SCAN+rVV10": -4.1, "HSE06-D3(BJ)": -4.2, "rev-vdW-DF2": -3.1, "RPBE": -4.1}, "spread_in_decades": 1.1}, {"celsius": 250, "log10_per_second": {"r²SCAN+rVV10": 3.2, "HSE06-D3(BJ)": 3.2, "rev-vdW-DF2": 3.8, "RPBE": 3.3}, "spread_in_decades": 0.6}, {"celsius": 600, "log10_per_second": {"r²SCAN+rVV10": 7.2, "HSE06-D3(BJ)": 7.2, "rev-vdW-DF2": 7.5, "RPBE": 7.2}, "spread_in_decades": 0.3}]}]}, "notes": ["Where two minima follow each other on the path, the saddle between them wasn't located. They can differ in conformation or in bonding.", "No saddle was located between intermediate 1 and the path's end. But a chain of 13 DFT points joins them, in steps of at most 0.45 Å for an atom and 0.15 Å for a bond, and in r²SCAN+rVV10 its top lies at -0.34 eV, against +0.61 eV for the saddle.", "A separate search over sites and conformers found no product of this equation alone that lies more than 0.05 eV below this path's."], "states": {"about": "All of these are r²SCAN+rVV10's, unless a key names another method. An atom's number is its place in the cell, and a bonded neighbour is any atom within about 1.3 times the sum of the covalent radii, which at a saddle can be a mere contact. Energies count from the surface before the step, with any arriving gas far away. An imaginary wavenumber is from DFT's curvature along a direction that the optimiser's model gave, so its size is roughly a lower limit. Stiff vibrations are the harmonic ones above 1300 cm⁻¹, of the atoms around the reacting bonds alone. A slab's gap and edges are those of the whole thin slab at its k-points, surface states and underside included, so they aren't the material's own. Where a molecule has no bound empty level, its LUMO is a state of its box. The dipole is the whole cell's, and is positive where its positive end is on top. Bader's charges are from VASP's smooth valence density, in basins that critic2 found, and in tests lay up to 0.23 e from those of our DFT code (about 6% of Si's, and 10% of H's). ", "in_order": [{"state": "the surface before the step", "is": "a minimum", "lengths_Å": {"Si84–N77": 1.7}, "bonded_neighbours_Å": {"N77": "Si84 1.70, Si64 1.74, Si72 1.78", "Si84": "F113 1.59, O74 1.62, O78 1.62, N77 1.70"}, "bader_charges_e": {"N77": -2.31, "Si84": 3.23}, "gap_eV": {"r²SCAN+rVV10": 4.48, "HSE06-D3(BJ)": 5.28}, "band_edges_from_the_vacuum_eV": {"r²SCAN+rVV10": {"highest_filled": -6.01, "lowest_empty": -1.52}, "HSE06-D3(BJ)": {"highest_filled": -6.67, "lowest_empty": -1.39}}, "dipole_e_Å": -0.38}, {"state": "the arriving gas", "is": "a molecule of H₂O", "lengths_Å": {"O114–H115": 0.96}, "stiff_vibrations_per_cm": [1629, 3778, 3882], "bonded_neighbours_Å": {"O114": "H115 0.96, H116 0.96", "H115": "O114 0.96"}, "bader_charges_e": {"O114": -1.25, "H115": 0.62}, "homo_lumo_gap_eV": {"r²SCAN+rVV10": 7.19, "HSE06-D3(BJ)": 7.95}}, {"state": "the adsorbed complex", "is": "a minimum off the path, the lowest that was found with the gas whole, which may lie at another site", "energy_eV": -0.84, "lengths_Å": {"O114–H115": 0.98, "O114–H110": 1.61, "H115–O104": 1.83}, "stiff_vibrations_per_cm": [1662, 3520, 3783], "bonded_neighbours_Å": {"O104": "H105 0.97, Si75 1.65", "H110": "O109 1.00", "O114": "H116 0.96, H115 0.98", "H115": "O114 0.98"}, "bader_charges_e": {"O104": -1.47, "H110": 0.71, "O114": -1.29, "H115": 0.68, "sum over the atoms from the gas": 0.02}, "gap_eV": {"r²SCAN+rVV10": 4.49, "HSE06-D3(BJ)": 5.29}, "dipole_e_Å": -0.5}, {"state": "the path's start", "is": "a minimum", "energy_eV": -0.52, "lengths_Å": {"Si84–O114": 4.22, "N77–H115": 3.74, "O114–H115": 0.97, "Si84–N77": 1.7}}, {"state": "the saddle", "is": "a saddle", "energy_eV": 0.61, "lengths_Å": {"Si84–O114": 1.8, "N77–H115": 1.43, "O114–H115": 1.13, "Si84–N77": 1.93}, "angles_deg": {"H115–O114–Si84": 84, "N77–Si84–O114": 75, "O114–H115–N77": 127, "Si84–N77–H115": 72}, "imaginary_wavenumber_per_cm": 976, "stiff_vibrations_per_cm": [1317, 1996, 3729], "bonded_neighbours_Å": {"N77": "Si64 1.74, Si72 1.78, Si84 1.93", "Si84": "O74 1.64, O78 1.64, O114 1.80, F113 1.68, N77 1.93", "O114": "H116 0.97, H115 1.13, Si84 1.80", "H115": "O114 1.13"}, "bader_charges_e": {"N77": -2.21, "Si84": 3.24, "O114": -1.39, "H115": 0.62, "sum over the atoms from the gas": -0.09}, "gap_eV": {"r²SCAN+rVV10": 4.4, "HSE06-D3(BJ)": 5.16}, "dipole_e_Å": -0.08}, {"state": "intermediate 1", "is": "a minimum", "energy_eV": -0.5, "lengths_Å": {"Si84–O114": 1.66, "N77–H115": 1.03, "O114–H115": 2.13, "Si84–N77": 2.09}, "stiff_vibrations_per_cm": [3307, 3829], "bonded_neighbours_Å": {"N77": "H115 1.03, Si64 1.78, Si72 1.83, Si84 2.09", "Si84": "O74 1.63, O78 1.65, O114 1.66, F113 1.71, N77 2.09", "O114": "H116 0.96, Si84 1.66", "H115": "N77 1.03"}, "bader_charges_e": {"N77": -2.02, "Si84": 3.24, "O114": -1.43, "H115": 0.5, "sum over the atoms from the gas": -0.3}, "gap_eV": {"r²SCAN+rVV10": 4.47, "HSE06-D3(BJ)": 5.24}, "dipole_e_Å": -0.13}, {"state": "the path's end", "is": "a minimum", "energy_eV": -0.34, "lengths_Å": {"Si84–O114": 1.63, "N77–H115": 1.01, "O114–H115": 1.94, "Si84–N77": 2.92}, "stiff_vibrations_per_cm": [3573, 3789], "bonded_neighbours_Å": {"N77": "H115 1.01, Si64 1.70, Si72 1.72", "Si84": "O74 1.59, O78 1.61, O114 1.63, F113 1.60", "O114": "H116 0.96, Si84 1.63", "H115": "N77 1.01"}, "bader_charges_e": {"N77": -2.04, "Si84": 3.26, "O114": -1.45, "H115": 0.5, "sum over the atoms from the gas": -0.29}, "gap_eV": {"r²SCAN+rVV10": 4.43, "HSE06-D3(BJ)": 5.21}, "dipole_e_Å": -0.16}]}, "structures": {"about": "Positions in Å of the reacting groups and the atoms that hold them, with the vacuum along +z. The minima and saddles are r²SCAN+rVV10's. The slab is periodic in its plane, so two bonded atoms may be printed a cell apart.", "the path's start": "Si64 3.66 3.38 13.59; Si72 3.24 1.13 14.40; O74 6.59 0.99 14.70; N77 4.36 2.43 14.87; O78 6.83 3.68 14.84; Si84 6.00 2.38 15.31; F113 6.17 2.28 16.89; O114 5.13 6.09 17.11; H115 4.55 5.32 17.23; H116 6.04 5.76 17.20", "the saddle": "Si64 3.72 3.35 13.64; Si72 3.25 1.11 14.42; O74 6.58 0.88 14.74; N77 4.45 2.36 14.87; O78 6.75 3.71 14.69; Si84 6.29 2.33 15.44; F113 7.64 2.19 16.42; O114 5.35 2.69 16.94; H115 4.49 2.81 16.22; H116 5.65 3.44 17.47", "the path's end": "Si64 3.66 3.36 13.62; Si72 3.21 1.08 14.37; O74 6.66 0.97 14.71; N77 4.20 2.39 14.91; O78 6.97 3.71 14.81; Si84 7.04 2.27 15.54; F113 8.58 2.14 15.97; O114 6.21 2.26 16.95; H115 4.69 2.53 15.77; H116 6.36 3.03 17.51"}, "run_times": ["r²SCAN+rVV10 relaxation in VASP, with the learned potential PET-MAD choosing the steps (113 atoms): 473 s on 16 vCPUs (AMD EPYC).", "r²SCAN+rVV10 single point in VASP, after a rough start in RPBE, 21 runs (113 to 116 atoms): 186 to 973 s each on 32 vCPUs (AMD EPYC, Intel Xeon).", "search for the lowest product with the learned potential PET-MAD and D3(BJ) (116 atoms): 579 s on 16 vCPUs (AMD EPYC).", "search for the step's paths with the learned potential PET-MAD and D3(BJ) (116 atoms): 5,941 s on 16 vCPUs (AMD EPYC).", "starts for a second search with the learned potential PET-MAD and D3(BJ) (116 atoms): 540 s on 8 vCPUs (AMD EPYC).", "searches for saddles and their ends with a learned potential, and not DFT (116 atoms): 72 s on one shared H100.", "single points on a second search's paths with the learned potential PET-MAD and D3(BJ) (116 atoms): 62 s on 4 vCPUs (Intel Xeon).", "r²SCAN+rVV10 relaxation in VASP, with the learned potential PET-MAD choosing the steps, 11 runs (113 to 116 atoms): 185 to 363 s each on 32 vCPUs (AMD EPYC, Intel Xeon).", "r²SCAN+rVV10 relaxation of a molecule in VASP, with the learned potential PET-MAD choosing the steps (3 atoms): 79 s on 8 vCPUs (AMD EPYC).", "r²SCAN+rVV10 single point of a molecule in VASP, after a rough start in RPBE (3 atoms): 91 s on 8 vCPUs (AMD EPYC).", "r²SCAN+rVV10 search for saddles and their ends in VASP, with the learned potential PET-MAD choosing the steps (116 atoms): 13,485 s on 32 vCPUs (AMD EPYC).", "first guesses at the step's saddles with the learned potential PET-MAD and D3(BJ) (116 atoms): 579 s on 16 vCPUs (AMD EPYC).", "relaxations with a learned potential, and not DFT (116 atoms): 42 s on one shared H100.", "checks of the proposed structures with the learned potential PET-MAD and D3(BJ) (116 atoms): 29 s on 8 vCPUs (AMD EPYC).", "rev-vdW-DF2 single point of a molecule in VASP, after a rough start in RPBE (3 atoms): 38 s on 8 vCPUs (Intel Xeon).", "RPBE single point of a molecule in VASP, after a rough start in RPBE (3 atoms): 19 s on 8 vCPUs (Intel Xeon).", "HSE06-D3(BJ) single point of a molecule in VASP, after a rough start in RPBE (3 atoms): 25 s on 8 vCPUs (Intel Xeon).", "rev-vdW-DF2 single point in VASP, after a rough start in RPBE, 9 runs (113 to 116 atoms): 110 to 252 s each on 16 vCPUs (AMD EPYC, Intel Xeon).", "RPBE single point in VASP, after a rough start in RPBE, 9 runs (113 to 116 atoms): 122 to 231 s each on 16 vCPUs (AMD EPYC, Intel Xeon).", "HSE06-D3(BJ) single point in VASP, after a rough start in RPBE, 9 runs (113 to 116 atoms): 231 to 508 s each on 32 vCPUs (AMD EPYC, Intel Xeon).", "r²SCAN+rVV10 force constants by finite differences in VASP, 9 runs (113 to 116 atoms): 2,457 to 7,096 s each on 32 vCPUs (AMD EPYC, Intel Xeon).", "r²SCAN+rVV10 force constants by finite differences in VASP (3 atoms): 425 s on 8 vCPUs (Intel Xeon).", "r²SCAN+rVV10 search for a saddle and its ends in VASP, with the learned potential PET-MAD choosing the steps (116 atoms): 2,678 s on 32 vCPUs (Intel Xeon).", "r²SCAN+rVV10 chain of points between two minima in VASP, with the learned potential PET-MAD choosing the steps (116 atoms): 1,034 s on 32 vCPUs (Intel Xeon)."]}